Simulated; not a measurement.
{"material": "amorphous Zn₆₀Ga₁₅Sn₁₄In₁₁ oxide", "family": "amorphous oxide semiconductors", "design": {"base": "Zn", "second": "Sn", "second_percent": 14, "third": "Ga", "third_percent": 15, "fourth": "In", "fourth_percent": 11}, "nominal_atomic_percent": {"Ga": 6.61, "In": 4.85, "O": 55.95, "Sn": 6.17, "Zn": 26.43}, "method": "One cell of this glass, which learned potentials quenched from the melt and DFT then relaxed. One cell's values scatter about the glass's. Springs kept the hot anions from pairing. So fast a quench leaves more disorder than a real glass has, and the composition may really crystallise or unmix. VASP then calculated the cells in r²SCAN+rVV10 at one k-point, without spin. A cell counts as relaxed if no force is over 0.15 eV/Å. A learned potential proposes how the ions follow a strain or a field, and directions in which it slides are pinned. That can leave one cell's modulus a fifth too high. The moduli are Voigt's averages, an upper bound. Neighbours are counted within 1.32 times the cation's usual distance to its three nearest anions, and their means are over the cations. The mean bond length averages each kind of bond's median. The formation energy is from the elements' crystals and molecules, whose runs had their own cutoff and k-meshes, with no correction. The electrons' responses are plain r²SCAN's. The spectrum is of independent electrons on a finer mesh, with the empty bands raised by HSE06's shift. Tauc's line is fitted where α is 30,000 to 200,000 per cm, and no gap is given where it ends well below the cells' lowest transitions. The index is at 633 nm, from ε∞ in a finite field, with that spectrum's dispersion.", "check_against_measurements": {"summary": "Against measurements on dense films and bulk glasses of oxides and oxynitrides, this method's mean error, and its root-mean-square error in a change, were: density 1% low and 5% (45 cases); Young's modulus 18% low and 21% (29 cases); index 1% high and 3% (34 cases); dielectric constant κ 3% low and 37% (76 cases); Tauc gap 13% low and 23% (31 cases, and 1 with no value). Over amorphous materials of all sorts, they were 1% high and 2% for 50 bond lengths, and 1% high and 13% for 53 coordination numbers. No formation energy or thermal conductivity was compared.", "properties": {"density": {"bar": "met", "least_change_taken_as_resolved": "12%"}, "Young's modulus": {"bar": "missed, with an error in a change of 21% (23% among films), against a bar of 11% and 64% for predicting no change", "least_change_taken_as_resolved": "26%"}, "refractive index": {"bar": "missed, with an error in a change of 4.1% among films, against a bar of 3.5% and 19% for predicting no change", "least_change_taken_as_resolved": "7%"}, "dielectric constant κ": {"bar": "missed, with an error in a change of 37% (45% among films), against a bar of 15% and 90% for predicting no change", "least_change_taken_as_resolved": "57%"}, "mean bond length": {"bar": "missed, with an error in a change of 2.7% among films, against a bar of 2% and 22% for predicting no change", "least_change_taken_as_resolved": "4%"}, "mean coordination number": {"bar": "missed, with an error in a change of 13% (15% among films), against a bar of 10% and 69% for predicting no change", "least_change_taken_as_resolved": "17%"}}}, "atoms_in_the_cell": {"Ga": 7, "In": 5, "O": 57, "Sn": 6, "Zn": 27}, "density_g_per_cm3": 5.934, "youngs_modulus_gpa": 114.622, "mean_coordination": 4.689, "mean_bond_length_angstrom": 2.013, "formation_energy_ev_per_atom": -1.7, "bulk_modulus_gpa": 108.928, "shear_modulus_gpa": 43.266, "failures": [], "structure_from_the_learned_potential": {"cubic_cell_side_angstrom": 10.8, "positions_angstrom": {"Ga": [[10.374, 6.659, 0.634], [7.413, 1.345, 2.639], [10.431, 1.68, 1.513], [9.353, 6.754, 8.637], [2.386, 5.082, 0.803], [0.627, 10.627, 4.233], [9.94, 2.149, 8.752]], "In": [[1.684, 6.869, 6.402], [6.252, 9.911, 5.29], [6.819, 4.482, 8.001], [4.94, 10.141, 2.297], [8.918, 2.088, 5.412]], "O": [[4.834, 8.664, 4.046], [3.179, 9.132, 1.796], [0.867, 2.705, 9.305], [10.239, 5.187, 8.309], [5.509, 9.913, 0.26], [10.484, 9.449, 5.312], [9.201, 0.831, 2.631], [8.808, 6.64, 10.399], [10.182, 6.308, 2.47], [8.91, 9.402, 0.621], [3.635, 8.263, 9.675], [10.306, 8.363, 8.6], [6.693, 7.881, 5.82], [8.033, 6.213, 7.437], [9.497, 1.806, 10.724], [1.647, 4.508, 6.907], [4.814, 3.592, 7.567], [7.161, 3.288, 6.25], [10.042, 4.028, 4.667], [10.234, 2.634, 6.965], [7.138, 9.082, 8.869], [3.66, 1.815, 10.38], [1.729, 7.269, 4.34], [3.099, 4.767, 9.855], [7.719, 2.865, 3.641], [1.201, 10.336, 9.971], [1.794, 9.011, 7.256], [7.683, 0.438, 6.121], [6.198, 4.051, 10.13], [8.309, 3.108, 8.858], [4.868, 5.071, 4.572], [2.469, 10.39, 4.613], [0.206, 1.513, 4.687], [8.059, 4.569, 1.241], [4.754, 0.763, 5.659], [5.816, 6.302, 8.921], [4.773, 9.321, 7.11], [2.593, 3.039, 4.902], [6.753, 10.551, 3.261], [1.275, 0.923, 1.686], [3.531, 6.219, 1.643], [8.578, 8.236, 3.65], [0.699, 5.245, 0.086], [6.283, 7.373, 1.126], [10.588, 3.375, 2.183], [0.3, 9.387, 2.838], [5.981, 0.865, 8.63], [9.631, 0.275, 8.38], [4.318, 1.295, 2.56], [2.33, 1.07, 7.41], [2.59, 3.772, 2.111], [7.692, 5.66, 3.946], [10.282, 6.691, 5.729], [6.757, 1.715, 0.969], [1.802, 6.626, 8.509], [0.834, 7.98, 0.331], [3.748, 6.413, 6.592]], "Sn": [[9.12, 4.519, 2.951], [3.207, 10.356, 6.509], [7.845, 3.042, 10.781], [10.562, 7.748, 3.993], [1.595, 8.458, 9.303], [1.239, 4.657, 8.946]], "Zn": [[6.546, 4.151, 4.641], [10.338, 4.679, 6.437], [6.583, 7.637, 7.745], [8.991, 9.728, 2.479], [2.106, 1.179, 9.354], [1.308, 2.36, 6.349], [7.216, 8.843, 0.034], [5.759, 1.897, 6.946], [9.922, 10.036, 10.011], [2.91, 8.555, 3.621], [5.439, 0.996, 10.503], [10.475, 9.711, 7.15], [7.251, 7.173, 2.739], [3.603, 4.37, 6.186], [4.976, 7.057, 5.238], [1.415, 9.78, 1.207], [1.011, 3.206, 3.708], [7.672, 0.02, 8.064], [2.914, 1.95, 1.407], [3.65, 1.587, 4.275], [4.213, 7.781, 0.725], [3.833, 4.921, 3.055], [6.822, 5.915, 10.724], [8.274, 6.793, 5.518], [3.923, 6.494, 8.621], [5.14, 9.598, 9.03], [4.418, 3.386, 9.479]]}}, "structure_relaxed_by_dft": {"cubic_cell_side_angstrom": 10.76, "positions_angstrom": {"Ga": [[10.289, 6.68, 0.628], [7.373, 1.344, 2.657], [10.396, 1.664, 1.52], [9.288, 6.746, 8.594], [2.317, 5.091, 0.828], [0.659, 10.621, 4.132], [9.909, 2.132, 8.718]], "In": [[1.672, 6.842, 6.373], [6.245, 9.86, 5.263], [6.788, 4.457, 7.984], [4.938, 10.093, 2.272], [8.911, 2.061, 5.379]], "O": [[4.855, 8.589, 3.973], [3.174, 9.116, 1.765], [0.863, 2.695, 9.291], [10.175, 5.17, 8.288], [5.527, 9.863, 0.252], [10.485, 9.446, 5.261], [9.172, 0.828, 2.658], [8.715, 6.642, 10.356], [10.131, 6.314, 2.468], [8.904, 9.298, 0.64], [3.622, 8.248, 9.619], [10.259, 8.347, 8.555], [6.662, 7.851, 5.795], [7.978, 6.168, 7.39], [9.458, 1.734, 10.682], [1.638, 4.484, 6.894], [4.801, 3.575, 7.546], [7.168, 3.261, 6.247], [10.035, 4.046, 4.641], [10.199, 2.629, 6.934], [7.128, 9.028, 8.82], [3.637, 1.789, 10.343], [1.725, 7.219, 4.313], [3.067, 4.758, 9.847], [7.698, 2.867, 3.641], [1.189, 10.313, 9.942], [1.789, 9.0, 7.212], [7.687, 0.412, 6.082], [6.157, 4.002, 10.112], [8.288, 3.11, 8.834], [4.857, 5.047, 4.561], [2.499, 10.359, 4.546], [0.229, 1.534, 4.661], [8.025, 4.556, 1.231], [4.772, 0.755, 5.612], [5.786, 6.264, 8.912], [4.765, 9.283, 7.065], [2.615, 3.049, 4.872], [6.756, 10.476, 3.244], [1.279, 0.905, 1.78], [3.478, 6.22, 1.673], [8.524, 8.206, 3.681], [0.633, 5.228, 0.088], [6.225, 7.336, 1.148], [10.531, 3.378, 2.152], [0.285, 9.332, 2.79], [5.963, 0.856, 8.603], [9.604, 0.27, 8.332], [4.363, 1.303, 2.525], [2.357, 1.088, 7.366], [2.553, 3.752, 2.113], [7.654, 5.646, 3.94], [10.257, 6.697, 5.74], [6.748, 1.691, 0.973], [1.781, 6.606, 8.475], [0.853, 7.938, 0.316], [3.736, 6.396, 6.576]], "Sn": [[9.086, 4.533, 2.943], [3.203, 10.324, 6.454], [7.827, 3.018, 10.749], [10.522, 7.74, 3.985], [1.585, 8.442, 9.248], [1.216, 4.646, 8.924]], "Zn": [[6.523, 4.128, 4.648], [10.262, 4.667, 6.422], [6.519, 7.593, 7.71], [8.898, 9.693, 2.488], [2.097, 1.169, 9.299], [1.315, 2.376, 6.314], [7.21, 8.745, 0.02], [5.756, 1.884, 6.913], [9.863, 10.009, 9.983], [2.916, 8.467, 3.562], [5.422, 0.995, 10.479], [10.437, 9.691, 7.097], [7.135, 7.182, 2.799], [3.594, 4.349, 6.167], [4.959, 7.008, 5.208], [1.409, 9.734, 1.184], [1.025, 3.21, 3.671], [7.651, 0.01, 8.03], [2.908, 1.939, 1.406], [3.662, 1.595, 4.237], [4.194, 7.745, 0.705], [3.812, 4.89, 3.052], [6.759, 5.862, 10.727], [8.252, 6.783, 5.498], [3.892, 6.455, 8.601], [5.123, 9.57, 8.991], [4.373, 3.37, 9.452]]}}, "run_times": ["melt and quench on the learned potential PET-MAD-S 1.6 (with VASP's single points, to correct its pressure), 6 runs (98 to 102 atoms): 3,189 to 4,565 s each on 16 vCPUs (AMD EPYC).", "r²SCAN+rVV10 relaxation in VASP, 6 runs (98 to 102 atoms): 796 to 4,196 s each on 16 vCPUs (AMD EPYC, Intel Xeon).", "r²SCAN response to a field in VASP, 4 runs (98 to 102 atoms): 1,627 to 2,690 s each on 16 vCPUs (AMD EPYC, Intel Xeon).", "r²SCAN+rVV10 force constants in VASP, 4 runs (98 to 102 atoms): 1,621 to 2,282 s each on 16 vCPUs (AMD EPYC, Intel Xeon).", "r²SCAN+rVV10 elastic constants in VASP, 6 runs (98 to 102 atoms): 2,303 to 3,640 s each on 16 vCPUs (AMD EPYC, Intel Xeon).", "HSE06 levels in VASP, 4 runs (98 to 102 atoms): 311 to 627 s each on 16 vCPUs (AMD EPYC).", "r²SCAN optical spectrum in VASP, 4 runs (98 to 102 atoms): 2,544 to 2,890 s each on 16 vCPUs (AMD EPYC)."]}